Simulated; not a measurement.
{"formula": "K3Mn2Br3Cl4", "space_group": "Immm", "property": "refractive index and optical absorption", "method": {"name": "r²SCAN+U+rVV10 by independent particles, moved to HSE06's gap, without excitons, local fields, phonons or spin–orbit coupling", "program": "dft", "known_error": "We have no test on magnets, and in our tests on 54 other crystals with direct gaps over 1.2 eV, it missed the refractive index measured below the gap by 3% on average."}, "notes": ["In a magnet one shift for all transitions is crude, and those within an ion's own shell, which colour many such crystals, are missing.", "The onsets share the error of HSE06's gap. We have no test on such salts of divalent manganese, and in our tests on ten ionic halides without moments, to which it gave 4 to 6 eV, HSE06 was 1.1 to 2.6 eV narrower than the measured band gap.", "The remaining notes are on the crystal's structure and ground state.", "In our tests on five chlorides and bromides, the gap in r²SCAN with a U was up to 1.5 eV too narrow.", "r²SCAN+U+rVV10 can choose the wrong magnetic order, or give one to a crystal that really has none."], "structure": {"cell": {"a": 4.989, "b": 5.295, "c": 26.014}, "sites": [["K", "2a", 0, 0, 0], ["K", "4i", 0, 0, 0.1826], ["Mn", "4i", 0, 0, 0.3942], ["Br", "2c", 0.5, 0.5, 0], ["Br", "4j", 0.5, 0, 0.0973], ["Cl", "4i", 0, 0, 0.2998], ["Cl", "4j", 0.5, 0, 0.3975]], "relaxed_in": "r²SCAN+U+rVV10 (U = 1.7 eV on Mn)", "starting_structure": "a calculated one from the Alexandria database"}, "values": {"refractive_index_at_long_wavelengths": 1.74, "electronic_permittivity": 3.01, "refractive_index_at_589_nm": 1.77, "refractive_index_at_589_nm_by_polarisation": {"along a": 1.75, "along b": 1.79, "along c": 1.77}, "birefringence_at_long_wavelengths": 0.029, "birefringence_at_589_nm": 0.034, "abbe_number": 32, "onset_of_direct_absorption_at_1_per_μm_eV": 5.13, "onset_above_band_gap_eV": 0.2, "onset_of_direct_absorption_at_10_per_μm_eV": 5.31, "direct_absorption_at_589_nm_per_μm": 0, "efficiency_of_an_ideal_solar_cell_0.5_μm_thick_by_direct_absorption_percent": 0.0}, "ground_state": {"method": "r²SCAN+U+rVV10", "program": "dft", "energy_above_hull_meV_per_atom": 45, "magnetic_order": "antiferromagnetic"}, "notes_on_the_results": {"notes": ["Every transition is moved up by 0.65 eV, which makes the least direct gap 5.08 eV, as in HSE06. The band gap in HSE06 is 4.93 eV, and without phonons nothing is absorbed between the two.", "The transition across r²SCAN+U+rVV10's least direct gap is forbidden or nearly so: its Kane energy 2|p|²/m is under 0.01 eV. The first transition at that point whose mean Kane energy is 1 eV or more lies 1.06 eV higher.", "Some polarisation reaches 1 per μm at 5.11 eV, and at 5.22 eV all of them do, a spread of 0.11 eV. By axis, it is first reached at 5.22 eV along a, 5.13 eV along b and 5.11 eV along c.", "Up to 12 eV, the mean ε₂, smoothed by 0.1 eV, has peaks of 2.7 at 6.3 eV, 3.7 at 9.1 eV and 3.8 at 10.4 eV."]}, "run_times": {"this_property": ["HSE06 single point with band energies (24 atoms, 10 k-points, bands at 8 k-points, spin-polarised): 69 s on 32 vCPUs (Intel Xeon).", "r²SCAN+U+rVV10 single point with independent-particle optics (24 atoms, 60 k-points, 247 bands, k·p interpolation between the k-points, spin-polarised): 7.0 min on 16 vCPUs (Intel Xeon).", "r²SCAN+U+rVV10 single point with independent-particle optics (24 atoms, 60 k-points, 1 k-point for the optics, 79 empty bands, spin-polarised): 1.7 min on 16 vCPUs (Intel Xeon).", "Together these used 2.9 vCPU-hours."]}}